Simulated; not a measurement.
{"material": "Hf0.5Zr0.5O2 with Er on 6.25% of the cation sites and compensating vacancies on 1.56% of the O sites, stress-free", "series": ["Hf0.5Zr0.5O2 with 2 X on cation sites and 1 anion vacancy, in a cell of 32 formula units, stress-free: the element X changes", "Fluorite oxides with 2 Er on cation sites and 1 anion vacancy, in a cell of 32 formula units, stress-free: the host changes", "Hf0.5Zr0.5O2 with 2n Er on cation sites and n anion vacancies, in a cell of 32 formula units, stress-free: the number n changes"], "method": "Plane-wave PAW DFT in our DFT code, with static nuclei, in a neutral periodic cell of 32 formula units, Hf15Zr15Er2O63. Structures were searched with the learned potential PET-MAD, which also proposed the steps, and relaxed on r²SCAN+rVV10's forces at the k-point (¼, ¼, ¼). Values in r²SCAN, PBEsol and LDA are each relaxed again in that functional, on its own lattice, and HSE06's are single points on the r²SCAN+rVV10 structures. Energies, gaps and charges are taken on four k-points that include Γ, after a search for lower electronic states, which also tries spin in the main method, and in the others if the gap is narrow. A gap is between the last filled and the first empty level there, a defect's included. The smooth cutoff is centred at 570 eV, or 510 eV in HSE06. The cell's edges are free and its angles held, but for the monoclinic phase's own. The polar phase's long axis is a, its polar and spacer layers alternate along b, and its polar axis is c. Space groups are those of the pure oxides. Each phase was tested for a plateau by relaxing its atoms further, towards 0.001 eV/Å, and then its cell if they moved, and any fall of over 0.5 meV per formula unit was kept. The cations are in one fixed quasi-random arrangement. The 4f shell of Er is held in the core. Coordinations are Hoppe's effective ones, with their weighted bond lengths. PET-MAD tried each compensating vacancy or guest anion on each site in turn, separately in each stress-free phase. The search for the tetragonal phase leans against forms in which Hf and Zr lose their eighth bond, and of two searches for a sevenfold phase, one that keeps it whole is preferred to one that half collapses. Two cells' levels are lined up by the mean electrostatic potential at their O atoms. There is no vibrational, surface or interface energy.", "known_errors": ["The checks against measurements give mean differences, for r²SCAN+rVV10 unless another method is named. Our marks were set beforehand. A value's is in brackets, and changes between compositions or stresses have to be within 50% of their size, with 80% going the right way.", "The polar phase's lattice constants, against measured ones of HfO2 with Ce, Y or Zr and of ZrO2: 0.6% off on 16 values (mark 1%). This met our marks.", "The HSE06 gap, against a film of Hf0.5Zr0.5O2: 6% too high on 1 value (mark 10%). This met our marks.", "The tetragonal phase's energy over the monoclinic's at 0 K, against the heats of that change in hot HfO2 and ZrO2: 28% too high on 2 values (mark 30%); the change is 98% off. This missed our marks.", "Whether the dopants with which one lab found a high remanent polarisation (Y, La, Sr, Ba, Nd, Sm and Er) favour polar over monoclinic HfO2, at 6.25%, more than those with a low one (Al, Ga, In, Mg, Co and Ni): 42 of 42 pairs go the right way. This met our marks. The order within either group wasn't tested.", "Which way HfO2's phases move with more Y, Sr, Ba, Mg or Ce, against experiment: 5 of 6 go the right way. This met our marks. The wrong one is Mg's.", "Other dopants weren't checked, nor the effects of vacancies or strain.", "VASP's r²SCAN+rVV10 differs by 6% on 23 energies (of 36 meV per formula unit on average).", "In undoped crystals, on 33 energies (of 47 meV per formula unit on average), the differences from the RPA are 6% for r²SCAN+rVV10, 33% for r²SCAN, 13% for PBEsol, 35% for LDA and 50% for HSE06.", "A doped cell's stress-free phases are searched twice, the second time harder. So a lower form may remain.", "Another quasi-random arrangement of the dopants changed 84 energies between phases by 24% on average, and 28 meV per formula unit at most."], "energy_over_the_polar_phase_meV_per_formula_unit": {"monoclinic (P2₁/c)": {"r²SCAN+rVV10": -29.5, "r²SCAN": -47.2, "PBEsol": -47.1, "LDA": -33.7, "HSE06": -59.1, "methods_agree_on_the_sign": "yes"}, "antipolar orthorhombic (Pbca)": {"r²SCAN+rVV10": -13.1, "r²SCAN": -9.7, "PBEsol": -10.4, "LDA": -12.2, "HSE06": -6.7, "methods_agree_on_the_sign": "yes"}, "tetragonal (P4₂/nmc)": {"r²SCAN+rVV10": 19.8, "r²SCAN": 25.6, "PBEsol": 18.9, "LDA": 2.7, "HSE06": 23.2, "methods_agree_on_the_sign": "yes"}}, "lowest_of_these": {"r²SCAN+rVV10": "monoclinic", "r²SCAN": "monoclinic", "PBEsol": "monoclinic", "LDA": "monoclinic", "HSE06": "monoclinic"}, "r²SCAN+rVV10_over_the_polar_phase_in_two_other_quasi_random_arrangements_searched_once_meV_per_formula_unit": [{"monoclinic": -35.0, "antipolar": -17.0, "tetragonal": 16.5}, {"monoclinic": -31.9, "antipolar": -13.6, "tetragonal": 16.4}], "changes": {"from": "Hf0.5Zr0.5O2, stress-free", "the monoclinic (P2₁/c) phase's energy over the polar phase's, in meV per formula unit": {"r²SCAN+rVV10": 9.4, "r²SCAN": 8.5, "PBEsol": 9.3, "LDA": 10.5, "HSE06": 6.5, "methods_agree_on_the_sign": "yes"}, "the antipolar orthorhombic (Pbca) phase's energy over the polar phase's, in meV per formula unit": {"r²SCAN+rVV10": 3.7, "r²SCAN": 3.3, "PBEsol": 3.6, "LDA": 3.7, "HSE06": 3.8, "methods_agree_on_the_sign": "yes"}, "the tetragonal (P4₂/nmc) phase's energy over the polar phase's, in meV per formula unit": {"r²SCAN+rVV10": -34.1, "r²SCAN": -30.8, "PBEsol": -31.6, "LDA": -36.5, "HSE06": -31.0, "methods_agree_on_the_sign": "yes"}, "the polar phase's gap, in eV": {"r²SCAN+rVV10": -0.8, "r²SCAN": -0.72, "PBEsol": -0.65, "LDA": -0.7, "HSE06": -0.83, "methods_agree_on_the_sign": "yes"}, "the polar phase's last filled and first empty levels, in eV": {"HSE06": [0.0, -0.82]}}, "phases": {"polar orthorhombic (Pca2₁)": {"search": "PET-MAD relaxed 91 starts, of which 91 kept this phase, and r²SCAN+rVV10 refined 18.", "r²SCAN+rVV10": {"a_b_c_A": [5.261, 5.054, 5.089], "volume_per_cation_site_A3": 33.83, "by_element": {"Er": {"coordination": 6.4, "bond_A": 2.248, "bader_charge_e": 2.2}, "Hf": {"coordination": 6.7, "bond_A": 2.131, "bader_charge_e": 2.73}, "Zr": {"coordination": 6.6, "bond_A": 2.142, "bader_charge_e": 2.69}, "O": {"coordination": 3.4, "bond_A": 2.14, "bader_charge_e": -1.36}}, "mean_anion_shifts_from_fluorite_A": {"tetragonal_along_a": 0.344, "polar_along_c": 0.272, "antipolar_along_c": 0.268}, "rms_shift_from_the_pure_phase_A": 0.09}, "r²SCAN": {"a_b_c_A": [5.277, 5.065, 5.105]}, "PBEsol": {"a_b_c_A": [5.252, 5.049, 5.083]}, "LDA": {"a_b_c_A": [5.206, 5.011, 5.04]}, "gap_eV": {"r²SCAN+rVV10": 3.78, "r²SCAN": 3.86, "PBEsol": 3.38, "LDA": 3.35, "HSE06": 4.89}, "lowest_sites_found": [{"what": "anion vacancy", "bonded_sites": ["Er", "Hf", "Zr"], "nearest_dopant_A": 2.0}]}, "monoclinic (P2₁/c)": {"search": "PET-MAD relaxed 91 starts, of which 91 kept this phase, and r²SCAN+rVV10 refined 17.", "r²SCAN+rVV10": {"a_b_c_A": [5.307, 5.145, 5.208], "angles_deg": [90.0, 90.0, 99.2], "volume_per_cation_site_A3": 35.09, "by_element": {"Er": {"coordination": 6.8, "bond_A": 2.26, "bader_charge_e": 2.21}, "Hf": {"coordination": 6.6, "bond_A": 2.123, "bader_charge_e": 2.72}, "Zr": {"coordination": 6.6, "bond_A": 2.137, "bader_charge_e": 2.68}, "O": {"coordination": 3.4, "bond_A": 2.137, "bader_charge_e": -1.35}}}, "r²SCAN": {"a_b_c_A": [5.334, 5.166, 5.208], "angles_deg": [90.0, 90.0, 99.4]}, "PBEsol": {"a_b_c_A": [5.307, 5.144, 5.198], "angles_deg": [90.0, 90.0, 99.6]}, "LDA": {"a_b_c_A": [5.253, 5.099, 5.164], "angles_deg": [90.0, 90.0, 99.5]}, "gap_eV": {"r²SCAN+rVV10": 4.11, "r²SCAN": 4.16, "PBEsol": 3.67, "LDA": 3.61, "HSE06": 5.22}, "last_filled_and_first_empty_levels'_shifts_from_the_polar_phase_eV": {"HSE06": [0.04, 0.37]}, "lowest_sites_found": [{"what": "anion vacancy", "bonded_sites": ["Hf", "Hf", "Zr"], "nearest_dopant_A": 3.6}]}, "antipolar orthorhombic (Pbca)": {"search": "PET-MAD relaxed 91 starts, of which 91 kept this phase, and r²SCAN+rVV10 refined 18.", "r²SCAN+rVV10": {"a_b_c_A": [5.251, 5.027, 5.092], "volume_per_cation_site_A3": 33.61, "by_element": {"Er": {"coordination": 6.4, "bond_A": 2.246, "bader_charge_e": 2.2}, "Hf": {"coordination": 6.8, "bond_A": 2.133, "bader_charge_e": 2.73}, "Zr": {"coordination": 6.7, "bond_A": 2.146, "bader_charge_e": 2.69}, "O": {"coordination": 3.4, "bond_A": 2.142, "bader_charge_e": -1.36}}}, "r²SCAN": {"a_b_c_A": [5.261, 5.042, 5.107]}, "PBEsol": {"a_b_c_A": [5.244, 5.022, 5.085]}, "LDA": {"a_b_c_A": [5.203, 4.982, 5.042]}, "gap_eV": {"r²SCAN+rVV10": 3.91, "r²SCAN": 4.0, "PBEsol": 3.51, "LDA": 3.47, "HSE06": 5.03}, "last_filled_and_first_empty_levels'_shifts_from_the_polar_phase_eV": {"HSE06": [-0.1, 0.04]}, "lowest_sites_found": [{"what": "anion vacancy", "bonded_sites": ["Er", "Hf", "Zr"], "nearest_dopant_A": 2.0}]}, "tetragonal (P4₂/nmc)": {"search": "PET-MAD relaxed 91 starts, of which 91 kept this phase, and r²SCAN+rVV10 refined 18.", "r²SCAN+rVV10": {"a_b_c_A": [5.165, 5.078, 5.086], "volume_per_cation_site_A3": 33.36, "by_element": {"Er": {"coordination": 7.7, "bond_A": 2.307, "bader_charge_e": 2.23}, "Hf": {"coordination": 6.6, "bond_A": 2.138, "bader_charge_e": 2.73}, "Zr": {"coordination": 6.9, "bond_A": 2.162, "bader_charge_e": 2.7}, "O": {"coordination": 3.4, "bond_A": 2.158, "bader_charge_e": -1.36}}, "rms_shift_from_the_pure_phase_A": 0.13, "share_of_Hf_and_Zr_with_eight_bonds_of_those_that_vacancies_allow": 0.99}, "r²SCAN": {"a_b_c_A": [5.191, 5.091, 5.098]}, "PBEsol": {"a_b_c_A": [5.152, 5.071, 5.079]}, "LDA": {"a_b_c_A": [5.088, 5.03, 5.041]}, "gap_eV": {"r²SCAN+rVV10": 4.65, "r²SCAN": 4.68, "PBEsol": 4.1, "LDA": 4.04, "HSE06": 5.8}, "last_filled_and_first_empty_levels'_shifts_from_the_polar_phase_eV": {"HSE06": [-0.1, 0.8]}, "lowest_sites_found": [{"what": "anion vacancy", "bonded_sites": ["Hf", "Hf", "Zr", "Zr"], "nearest_dopant_A": 4.0}]}, "non-polar orthorhombic (Pbcn)": {"search": "PET-MAD relaxed 91 starts, of which 87 kept this phase, and r²SCAN+rVV10 refined 18.", "not_found": "In r²SCAN+rVV10 it relaxed to a structure nearer to the polar phase. It ended 0.09 Å rms from the pure polar phase, with 0 atoms over 0.7 Å from its sites, and 6% of the way to another variant of it. That end lies at +0.0 meV per formula unit from the polar phase."}}, "r²SCAN+rVV10_structure_of_the_polar_phase": {"cell_A": [[10.521, 0.0, 0.0], [0.0, 10.109, 0.0], [0.0, 0.0, 10.178]], "fractional_positions": {"Er": "0.0124 0.0055 0.0021; 0.2336 0.5153 0.2579", "Hf": "0.0157 0.0098 0.4985; 0.9812 0.2411 0.7498; 0.0154 0.5093 0.5032; 0.9843 0.7418 0.2500; 0.2645 0.2412 0.5018; 0.2660 0.7441 0.5020; 0.5017 0.2368 0.2595; 0.4855 0.2415 0.7513; 0.5141 0.5097 0.9968; 0.5135 0.5118 0.4965; 0.4840 0.7430 0.2486; 0.7336 0.0091 0.7519; 0.7654 0.2424 0.0000; 0.7676 0.2417 0.5022; 0.7668 0.7386 0.9968", "Zr": "0.9834 0.2441 0.2504; 0.0148 0.5089 0.9999; 0.9827 0.7409 0.7503; 0.2346 0.0114 0.2533; 0.2322 0.0058 0.7447; 0.2593 0.2328 0.9824; 0.2342 0.5081 0.7488; 0.2647 0.7416 0.9982; 0.5160 0.0080 0.0029; 0.5162 0.0062 0.5026; 0.4851 0.7410 0.7501; 0.7403 0.0068 0.2499; 0.7327 0.5112 0.2494; 0.7324 0.5074 0.7480; 0.7663 0.7430 0.5001", "O": "0.1421 0.1511 0.1273; 0.1170 0.1481 0.3761; 0.1310 0.1454 0.6221; 0.1198 0.1484 0.8667; 0.0701 0.4047 0.1757; 0.1763 0.4077 0.4434; 0.0626 0.4116 0.6858; 0.1871 0.4117 0.9368; 0.1268 0.6551 0.1235; 0.1147 0.6490 0.3792; 0.1348 0.6441 0.6248; 0.1159 0.6400 0.8733; 0.0694 0.9129 0.1978; 0.1872 0.9161 0.4376; 0.0643 0.9098 0.6772; 0.1881 0.9055 0.9209; 0.3855 0.1411 0.1267; 0.3712 0.1110 0.3754; 0.3850 0.1093 0.6245; 0.3678 0.1005 0.8727; 0.4170 0.3542 0.4058; 0.3157 0.3374 0.6800; 0.4282 0.3426 0.9274; 0.3859 0.6084 0.1233; 0.3717 0.6184 0.3803; 0.3829 0.6045 0.6251; 0.3669 0.6063 0.8741; 0.3222 0.8498 0.1741; 0.4329 0.8456 0.4267; 0.3191 0.8399 0.6770; 0.4373 0.8397 0.9302; 0.6381 0.1442 0.1286; 0.6215 0.1432 0.3808; 0.6353 0.1455 0.6291; 0.6133 0.1445 0.8787; 0.5520 0.4082 0.1745; 0.6733 0.4037 0.4243; 0.5630 0.4070 0.6729; 0.6786 0.4075 0.9275; 0.6322 0.6445 0.1245; 0.6154 0.6451 0.3742; 0.6315 0.6422 0.6228; 0.6171 0.6440 0.8744; 0.5666 0.9142 0.1837; 0.6843 0.9098 0.4304; 0.5665 0.9105 0.6812; 0.6832 0.9111 0.9320; 0.8802 0.1143 0.1303; 0.8675 0.1068 0.3788; 0.8835 0.1051 0.6251; 0.8597 0.1118 0.8717; 0.8127 0.3459 0.1774; 0.9276 0.3445 0.4298; 0.8157 0.3405 0.6776; 0.9333 0.3385 0.9301; 0.8815 0.6065 0.1246; 0.8657 0.6060 0.3742; 0.8823 0.6058 0.6247; 0.8635 0.5990 0.8742; 0.8196 0.8416 0.1744; 0.9329 0.8415 0.4298; 0.8139 0.8408 0.6803; 0.9287 0.8283 0.9252"}}, "run_times": ["one phase's search with PET-MAD, and its r²SCAN+rVV10 relaxations in our DFT code, 20 runs (95 atoms): 456 to 2,681 s each on 8 vCPUs (AMD EPYC).", "tighter r²SCAN+rVV10 relaxations of the phases in our DFT code, 12 runs (95 atoms): 47 to 352 s each on 8 vCPUs (AMD EPYC, Intel Xeon).", "r²SCAN+rVV10 single points in our DFT code, with a search for lower electronic states and Bader charges (95 atoms): 757 s on 16 vCPUs (AMD EPYC).", "the phases, bands and saddle relaxed again in r²SCAN, in our DFT code, with steps from PET-MAD (95 atoms): 2,107 s on 8 vCPUs (AMD EPYC).", "tighter r²SCAN relaxations of the phases in our DFT code (95 atoms): 318 s on 8 vCPUs (Intel Xeon).", "r²SCAN single points in our DFT code, with a search for lower electronic states (95 atoms): 282 s on 16 vCPUs (AMD EPYC).", "the phases, bands and saddle relaxed again in PBEsol, in our DFT code, with steps from PET-MAD (95 atoms): 1,301 s on 8 vCPUs (AMD EPYC).", "tighter PBEsol relaxations of the phases in our DFT code (95 atoms): 344 s on 8 vCPUs (Intel Xeon).", "PBEsol single points in our DFT code, with a search for lower electronic states (95 atoms): 259 s on 16 vCPUs (AMD EPYC).", "the phases, bands and saddle relaxed again in LDA, in our DFT code, with steps from PET-MAD (95 atoms): 1,462 s on 8 vCPUs (AMD EPYC).", "tighter LDA relaxations of the phases in our DFT code (95 atoms): 242 s on 8 vCPUs (Intel Xeon).", "LDA single points in our DFT code, with a search for lower electronic states (95 atoms): 202 s on 16 vCPUs (AMD EPYC).", "HSE06 single points in our DFT code, with a search for lower electronic states (95 atoms): 64 s on one H200.", "r²SCAN+rVV10 single points in our DFT code, with a search for lower electronic states, 2 runs (95 atoms): 146 to 305 s each on 16 vCPUs (AMD EPYC, Intel Xeon)."]}